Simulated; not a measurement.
{"formula": "Pd5AuZn4", "space_group": "P4/mmm", "property": "optical response and colour of a metal", "method": {"name": "r²SCAN", "program": "dft", "known_error": "In our tests on 21 metals, its reflectance near 633 nm missed the measured one by 4 percentage points in the median, but by 19 to 28 in copper, TiN and AuAl₂, and in an earlier test by 38 in VN."}, "notes": ["The spectrum is that of independent particles, without local fields or spin–orbit coupling. The free electrons' damping isn't calculated, but taken as 0.1 eV. The transitions between bands are smeared by 0.1 eV, and their lifetimes, which would smooth peaks and dips, are left out.", "A reflectance is a flat surface's at normal incidence, and the colour is that of its mirror reflection in daylight. They and ε are means over polarisations. The film is free-standing and has that mean ε, and the sunlight is AM1.5G. The sphere is far smaller than the wavelength, and a value for a range is a mean over photon energy.", "The lowest plasmon is taken as the first energy at which ε₁ rises through zero with an ε₂ under 2, or under 5 if that zero is sharp."], "values": {"unscreened_plasma_energy_of_free_electrons_eV": 6.68, "least_unscreened_plasma_energy_over_polarisations_eV": 6.24, "polarisation_of_plasmon_and_onset": "along c", "lowest_plasmon_eV": null, "interband_onset_eV": null, "reflectance_percent": {"450 nm": 50, "550 nm": 56, "633 nm": 64, "650 nm": 65}, "permittivity_at_633_nm": {"ε1": -8.1, "ε2": 13}, "interband_ε2": {"0.5 eV": 40, "0.75 eV": 17, "1 eV": 18, "1.25 eV": 22, "1.5 eV": 15, "2 eV": 12, "3 eV": 9.2, "5 eV": 6.2}, "plasmonic_quality_−ε1/ε2_at_633_nm": 0.65, "colour_CIELAB": {"L*": 80, "a*": 3, "b*": 7, "C*": 8}, "sunlight_absorbed_by_an_opaque_piece_percent": 32, "daylight_through_a_10_nm_film_percent": 35, "width_of_hyperbolic_range_eV": 0.0, "absorption_of_a_small_sphere_in_water_um2_per_um3": {"400 to 700 nm": 24, "700 to 1350 nm": 4.6}, "mean_interband_ε2_from_800_to_2500_nm": 20}, "structure": {"cell": {"a": 2.916, "c": 16.891}, "sites": [["Pd", "1a", 0, 0, 0], ["Pd", "2g", 0, 0, 0.1942], ["Pd", "2g", 0, 0, 0.3838], ["Au", "1d", 0.5, 0.5, 0.5], ["Zn", "2h", 0.5, 0.5, 0.0974], ["Zn", "2h", 0.5, 0.5, 0.2921]], "relaxed_in": "r²SCAN", "starting_structure": "a calculated one from the Alexandria database"}, "ground_state": {"method": "r²SCAN", "program": "dft", "energy_above_hull_meV_per_atom": 2, "magnetic_order": "none"}, "notes_on_the_results": {"notes": ["The free electrons' plasma energy is 6.68 eV (6.2 across c and 7.5 along c). The plasmon is given for light polarised along c, where the crystal conducts best. That polarisation's ε₁ first rises through zero at 4.13 eV, but with an ε₂ of 5.8 that is too damped to count as a plasmon. That polarisation has no plasmon up to 24 eV.", "Up to 8 eV, the mean ε₂ of the transitions between bands has a local peak of 22 at 1.2 eV. For light polarised along c, the ε₂ of the transitions between bands is already over 1 at 0.3 eV, the lowest energy that is looked at, so no onset is given.", "At 633 nm, depending on the polarisation, it reflects 61% across c and 70% along c, a contrast of 10 points by the unrounded values.", "The absorption of a small sphere of it in water has no strong, clear peak between 0.5 and 5 eV, but rises to 63 μm² per μm³ by 5 eV. The sphere's plasmon needs ε₁ near −3.5 and a small ε₂.", "From 4.38 eV to 5.98 eV, ε₁ is negative for one polarisation and positive for another, and that is the widest of several such stretches. But to count as hyperbolic it has to be larger in size than ε₂ in both, and no such range is 0.05 eV wide. Within that stretch it comes nearest at 4.72 eV, where ε is 1.5 + 5.5i across c and −1.0 + 6.1i along c."]}, "run_times": {"this_property": ["r²SCAN single point with independent-particle optics (10 atoms, 484 k-points, 242-point k-mesh for the optics, 151 bands, k·p interpolation between the k-points): 1.9 min on 4 vCPUs (AMD EPYC)."]}}